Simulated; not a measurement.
{"formula": "RhSn2", "space_group": "Cmce", "property": "relaxed structure and formation energy", "method": {"name": "r²SCAN", "program": "dft", "known_error": "On alloys and other crystals with few anions or none in our tests, it missed measured formation enthalpies by 0.05 eV per atom and volumes by 1.5% on average."}, "notes": ["A learned potential took the relaxation's first steps, and DFT finished it. No distortion of lower symmetry was looked for, except any that an order of spins or orbitals brings, so the crystal may be unstable against one.", "The values with spin–orbit coupling rest on a further run, with no atom moved. All the others leave it out.", "The hull is built from a list of measured and predicted phases of these elements, in the same method. Most of those were relaxed by a learned potential and then loosely by DFT, which in a few left the potential's cell as it was.", "In our tests the cohesive energies of 22 transition metals missed by 0.4 eV per atom on average, and a compound carries its elements' errors in proportion.", "The states at the Fermi level are averaged over about 0.1 eV.", "A label such as Sn1 counts that element's sites, in the structure's order.", "The formation energy is relative to fcc Rh and grey Sn.", "r²SCAN puts grey tin, the reference for Sn, about 0.1 eV per atom too far below white tin, the metal (against the real difference in Mehl et al., arXiv:2010.07168). So a metal's formation energy can be about 0.1 eV too high for each Sn atom, as our fit to measured intermetallics also finds, with a wide scatter. That changes its energy above the hull only where elemental Sn is a competing phase."], "values": {"formation_energy_eV_per_atom": -0.404, "energy_above_hull_meV_per_atom": 0, "cohesive_energy_eV_per_atom": 4.39, "band_gap_eV": 0.0, "states_at_fermi_level_per_eV_per_atom": 0.29, "unenhanced_sommerfeld_coefficient_mJ_per_K2_per_mol_of_atoms": 0.69, "density_g_per_cm3": 9.19, "volume_Å3_per_atom": 20.5, "magnetic_order": "none", "formation_energy_with_spin_orbit_eV_per_atom": -0.398, "band_gap_with_spin_orbit_eV": 0.0, "states_at_fermi_level_with_spin_orbit_per_eV_per_atom": 0.3, "dimensions_of_bonding": 3, "is_polar": false, "nearest_neighbours_Å": {"Rh–Sn": 2.75}, "neighbours": {"Rh": "8 Sn (2 at 2.75, 4 at 2.77 and 2 at 2.78 Å) and 1 Rh at 2.90 Å", "Sn1": "4 Rh (2 at 2.75 and 2 at 2.77 Å) and 6 Sn (4 at 3.16 and 2 at 3.17 Å)", "Sn2": "4 Rh (2 at 2.77 and 2 at 2.78 Å) and 7 Sn (1 at 2.93, 2 at 3.17 and 4 at 3.35 Å)"}, "lowest_mixture_of_other_formulas": [{"formula": "Rh3Sn7", "space_group": "Im-3m", "share_of_atoms": 0.714, "formation_energy_eV_per_atom": -0.337, "structure_is_by_analogy": true}, {"formula": "Rh5Sn7", "space_group": "I4mm", "share_of_atoms": 0.286, "formation_energy_eV_per_atom": -0.453, "structure_is_by_analogy": true}], "energy_above_that_mixture_meV_per_atom": -34}, "measured": ["Measured on RhSn2 (C16, I4/mcm): band gap 0 eV (a metal, no gap).", "Measured on RhSn2 (CoGe2 type): density 9.39 g/cm³ (low-temperature form).", "Measured on Sn2Rh (I4/mcm): volume 19.37 Å³/atom (diffraction).", "Measured on Sn2Rh (I4/mcm): volume 19.25 Å³/atom (diffraction)."], "structure": {"cell": {"a": 12.292, "b": 6.325, "c": 6.328}, "sites": [["Rh", "8d", 0.118, 0, 0], ["Sn", "8e", 0.25, 0.247, 0.25], ["Sn", "8f", 0, 0.1636, 0.6634]], "relaxed_in": "r²SCAN", "before_relaxation": {"source": "a calculated one from the Materials Project", "space_group": "Cmce", "cell": {"a": 12.323, "b": 6.336, "c": 6.325}, "sites": [["Rh", "8d", 0.1179, 0, 0], ["Sn", "8e", 0.25, 0.2465, 0.25], ["Sn", "8f", 0, 0.1642, 0.6634]]}}, "notes_on_the_results": {"notes": ["Another structure of this formula, one built by analogy with a form of IrSn₂, in space group Fm-3m, lies 3 meV per atom below the crystal, which counts as a tie, and its volume is about 4% larger.", "The relaxed crystal is itself among the listed phases, one from the Materials Project, and the Materials Project or the COD lists a sample in its space group.", "No lower state came from starting with parallel spins.", "Its electrons could fill whole bands, but these overlap the next by at least 0.73 eV."]}, "run_times": {"relaxation_and_ground_state": ["r²SCAN single point, 4 runs (12 atoms): from 15 s (144 k-points, light settings) to 1.9 min (144 k-points, spin-polarised, light settings) on 4 vCPUs (AMD EPYC), summing to 3.8 min.", "r²SCAN single point (12 atoms, 360 k-points): 14 s on 16 vCPUs (AMD EPYC).", "r²SCAN relaxation (12 atoms, 144 k-points, 6 steps): 60 s on 16 vCPUs (AMD EPYC).", "r²SCAN single point with band energies, 3 runs (12 atoms, 200 k-points): from 11 s (bands at 40 k-points) to 66 s (bands at 555 k-points) on 16 vCPUs, summing to 1.8 min.", "r²SCAN single point with band energies (12 atoms, 200 k-points, bands at 23 k-points): 35 s on 4 vCPUs (Intel Xeon).", "r²SCAN single point with density of states (12 atoms, 90 k-points, 720-point k-mesh for the density of states): 17 s on 16 vCPUs (AMD EPYC).", "r²SCAN+SOC single point with density of states (12 atoms, 90 k-points, 720-point k-mesh for the density of states): 6.2 min on 16 vCPUs (AMD EPYC).", "Together these used 2.8 vCPU-hours."]}}